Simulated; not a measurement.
{"formula": "Cu2HgO4", "space_group": "I4_1/a", "property": "point defect", "of": {"defect": "Gd on Hg's site"}, "method": {"name": "r²SCAN supercell at one k-point, searched from several starting structures in PBEsol, relaxed in VASP, given its energies by single points in our DFT code, corrected for its size, and set against HSE06's band edges, with the 4f electrons of Gd held in the core, as many as Gd³⁺ has, but only in VASP", "program": "VASP 6.6.1 for the supercells' structures, with our DFT code for their energies, our DFT code for the band edges and the permittivity, and pydefect 0.10.1 for the correction", "known_error": "This sort of defect wasn't checked systematically, but donors' levels deeper than 0.1 eV were 0.4 eV from measured ones on average, and anion vacancies' 0.6 eV; any level at which the 4f shell of Gd gains or loses an electron is missing, and so is any charge that needs one; formation energies were 0.5 eV off for Schottky and Frenkel pairs, nearly all in halides, and a like calculation of neutral oxygen vacancies was 0.8 eV off. All those tests but the oxygen vacancies' had VASP's energies for the supercells, and not our DFT code's. The cells weren't relaxed again in our DFT code, which would usually change the energies only slightly."}, "notes": ["Only the nearest neighbours are listed, so longer bonds may be left out."], "caution": "Some of these results are doubtful; see the notes after them.", "structure": {"origin_choice": 2, "cell": {"a": 5.762, "c": 9.348}, "sites": [["Cu", "8c", 0, 0, 0], ["Hg", "4b", 0, 0.25, 0.625], ["O", "16f", 0.1367, 0.0211, 0.824]], "relaxed_in": "r²SCAN", "starting_structure": "a calculated one, made by putting other elements into a structure from the Materials Project or the Crystallography Open Database and relaxing it with the learned potential PET-OMat"}, "values": {"host_band_gap_eV": 1.61, "stable_charges": [1, 0], "further_charges_may_be_stable": true, "transition_levels": [{"charges": "+1/0", "above_valence_band_eV": null, "below_conduction_band_eV": null}], "formation_energy_with_fermi_level_at_valence_band_top_eV": {"+1": -1.41, "0": null}, "formation_energy_with_fermi_level_in_mid_gap_eV": -0.61, "growth_for_these_energies": {"chemical_potentials_from_elements_at_0_K_eV": {"Gd": -9.89, "Hg": -0.78}, "in_equilibrium_with": ["solid Cu₃O₄ (structure by analogy)", "solid HgO from the Materials Project", "solid GdCu₂O₄ from the Materials Project"]}}, "ground_state": {"method": "r²SCAN", "program": "our DFT code", "energy_above_hull_meV_per_atom": 0, "magnetic_order": "none"}, "notes_on_the_results": {"notes": ["Charges from +1 to −1 were calculated, in a supercell of 84 atoms whose images lie 10.2 Å apart. There, at one mean-value k-point, away from Γ, VASP relaxed ten defect structures with PBEsol, and then, with r²SCAN, the best at each charge that the defect held. A relaxation stops, often at its first step in the second functional, once it is predicted to gain under 4 meV more in the first or 8 meV in the second, and that gain is counted. One that runs out of steps may have up to 50 meV left. The size correction (after Kumagai and Oba) uses a static permittivity of 14.0 to 18.8 by axis, from our DFT code's perturbation theory with r²SCAN. That functional gives this crystal a direct gap of only 0.51 eV, so the permittivity is a rough one, from a coarse k-mesh that avoids the points of high symmetry.", "Aligned by the mean electrostatic potential, HSE06's valence-band top lies 0.87 eV below r²SCAN's, and its conduction-band bottom 0.34 eV above r²SCAN's, whose gap is 0.39 eV with the supercell's settings. These values leave out spin–orbit coupling, which narrows the ground state's gap by 0.02 eV. Unless it is said below, a deep level stays put while those edges move, so its depth changes by that edge's shift.", "The formation energies and levels are from single points in our DFT code with r²SCAN, at the same k-point, on the structures that VASP relaxed: the perfect cell's and the defect's at a charge of +1. The elements' energies are our DFT code's too, as the chemical potentials are. The structures, the spins, the orbitals that decide which states count and the band masses are VASP's. So are r²SCAN's own gap and band edges above. In our DFT code, Gd's seven 4f electrons are in the valence, with their spins parallel to any others.", "The level (+1/0) isn't settled: at a charge of 0, no state was found that holds its electron, but with a calculated band mass of 3.9 free-electron masses that would be bound too tightly for a hydrogen-like model. It isn't known whether the defect can turn negative.", "At a charge of +1, it has 8 O at 2.35 to 2.44 Å, where Hg had 8 O at 2.41 to 2.52 Å.", "By these energies the crystal can't form from O₂ at 1000 K and 1 bar (−1.10 eV for O), so the growth that needs the least of that gas is taken, whether or not it is the best.", "In VASP the 4f electrons of Gd are held in the core, so any band edge, level or trapping that they would bring is left out. At a charge of −1 the extra electrons spread widely from each of the search's usual starting structures that settled in PBEsol, whose conduction band lies too low. So four distorted starting structures were relaxed again at a k-point where that band lies 0.16 eV higher. None gave a settled structure with those electrons localised in the gap. A DX centre isn't ruled out.", "These further numbers aren't settled. With a calculated band mass of 3.9 free-electron masses, a hydrogen-like model would bind the electron at a charge of 0 by roughly 0.22 eV, though it doesn't hold for so tight an orbit.", "These numbers aren't settled, and are only for information. With the Fermi level at the valence-band top, the formation energy came out at 0.04 eV or less at a charge of 0. A bound isn't a run's energy, but that of the next charge with a weakly bound carrier added.", "With the Fermi level less than 1.41 eV above the valence-band top its energy is below zero, so it would form until it had pushed the Fermi level back.", "The remaining notes are on the crystal's structure and ground state.", "Learned potentials relaxed some other structures of this formula and put them higher, and DFT didn't calculate them, so one may still be lower.", "In r²SCAN, a gap as narrow as this crystal's is often half the real one, or less."]}, "run_times": {"this_property": ["Our DFT code, r²SCAN single point (14 atoms, 4×4×4 k-mesh): 6 s on 4 vCPUs (Intel Xeon).", "Our DFT code, HSE06 single point with band energies (14 atoms, 5×5×5 k-mesh, bands at 1 k-point): 1.8 min on 16 vCPUs (Intel Xeon).", "Our DFT code, r²SCAN single point with band energies (14 atoms, 5×5×5 k-mesh, bands at 4 k-points): 6 s on 4 vCPUs (Intel Xeon).", "Our DFT code, r²SCAN DFPT permittivity and Born charges with their ground state (14 atoms, 4×4×4 k-mesh): 4.7 min on 16 vCPUs (Intel Xeon).", "Our DFT code, r²SCAN DFPT Γ-point phonons with their ground state (14 atoms, 4×4×4 k-mesh): 16 min on 16 vCPUs (Intel Xeon).", "pydefect, finite-size charge corrections, 9 runs: 2 to 3 s each on 4 vCPUs (Intel Xeon), summing to 19 s.", "Our DFT code, r²SCAN single point, 2 runs (84 atoms, 1 k-point): 57 s and 3.4 min (spin-polarised, charged cell) on 4 vCPUs (Intel Xeon).", "Its runs, timed or not, include those on the perfect crystal, and any on an element, but not those behind its hull of competing phases."]}}